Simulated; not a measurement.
{"material": "amorphous SiO₂/largely crystalline HfO₂ with an oxide layer of 75% Zr and 25% Na", "family": "dipole layers between amorphous silica and largely crystalline hafnia", "design": {"dopant": "Zr", "codopant": "Na", "share": 25}, "added_cations_1e14_per_cm2": {"Na": 1.81, "Zr": 5.44}, "method": "Learned potentials made this structure. NEP89 quenched the two films, and PET-MAD relaxed them, and then, with every mass set to 25 u, melted the middle of the stack at 5000 K, held it at 3200 K for 4.5 ps, cooled it to 1400 K in 9 ps and then to 100 K, and relaxed it. r²SCAN at 500 eV (PAW, Γ point, dipole correction) then relaxed it for up to 12 steps, towards 0.12 eV/Å. Atoms tagged 0 stayed where the potentials put them, and those tagged 2 moved as one body. The undoped stacks' and crystalline oxides' values were calculated beforehand in the DFT code, with the same PAW files. A threshold shift is the vacuum step of a blank, which is the same stack with a layer of HfO₂, less this stack's.", "check_against_measurements": "This method missed its check: for six elements, differences between mean shifts were 0.32 V off, where 0.25 was allowed and predicting no change gives 0.44. That supports a large change's direction, and not its size. The other quantities are unchecked. No measured shift was compared for Na. No measured shift was compared for Zr.", "limits": "There is no silicon channel, gate metal or fixed charge, and the layer was put at the interface by hand. The potentials have no explicit long-range electrostatics. PET-MAD's energies favour large dipoles more than r²SCAN's do, so it probably exaggerates differences between layers. The slab's free faces can set its gap. The melt's height is fixed by an assumed volume for each oxide, which the added thickness mostly repeats.", "note": "This is one small glass. Its step scatters from glass to glass by 0.6 to 1.2 V, depending on the layer, so only the mean of many is a prediction. A state's shares are as the DFT code divides it among the atoms, and another division would give other shares.", "zero_of_the_shifts": "The blank only adds HfO₂ to HfO₂, which should shift nothing, yet its vacuum step lies 0.26 ± 0.05 V from that of the stack with no layer, for an unknown cause. So the zero of these shifts is unsure by about that much, and those from the blank were mostly more negative than the measured ones.", "threshold_shift_of_all_cells_V": {"mean": -0.462, "standard_error": 0.076, "cells": 128, "mean_from_the_stack_with_no_layer": -0.198}, "r2SCAN": {"vacuum_step_hafnia_less_silica_eV": -1.24, "slab_gap_eV": 3.421, "highest_filled_state_shares": {"O": 0.95, "Si": 0.04, "Hf": 0.0, "Zr": 0.0, "Na": 0.01}, "lowest_empty_state_shares": {"O": 0.35, "Si": 0.03, "Hf": 0.04, "Zr": 0.57, "Na": 0.0}, "threshold_shift_V": 0.242, "largest_force_left_eV_per_angstrom": 0.108, "dopants": {"Na": {"effective_coordination_number": 4.71, "oxygen_bond_angstrom": 2.325, "share_of_its_oxygens_on_Si": 0.45, "share_of_its_oxygens_on_Hf": 0.64}, "Zr": {"effective_coordination_number": 5.26, "oxygen_bond_angstrom": 2.073, "share_of_its_oxygens_on_Si": 0.35, "share_of_its_oxygens_on_Hf": 0.77}}, "Si_O_Si_bridges": 40, "oxygens_on_one_Si": 15, "O_O_bonds": 0}, "structure_from_the_learned_potentials": {"cell_angstrom": [10.5, 10.5, 29.0], "elements": "O O Si Si Si Si O Si O O O Si O O O O O O O O Si Si Si Si O O O O O O O Si O O O O O O Si O Si O O O Si Si Si Si O O Si Si Si O O O Si O O O O O O Si Si Si O O O O O O Hf O O O Hf O Hf O O Hf Hf O Hf O O O O Hf O Hf Hf O O O O O O O O O O O O O O O O Hf O O Hf Hf O Hf O O O O Hf Hf Hf O Hf Hf Hf Hf O O O O O O Hf O O O O Hf Hf O O Hf O Zr O O O O O Zr O O Na Na Zr Zr O O O Zr O O Zr", "tags": "010000111110011101010010010000100010011011011011111011111011000100110000112111222221222122211122112221212111111212222112121212211211222112112121111111111111111111111", "positions_angstrom": [[1.488, 1.186, 7.018], [3.546, 1.235, 10.172], [5.208, 3.607, 6.362], [2.001, 6.512, 8.583], [0.108, 1.765, 7.712], [2.524, 10.424, 6.792], [9.928, 10.161, 10.957], [7.048, 7.306, 12.257], [3.198, 2.786, 12.036], [4.129, 0.03, 12.488], [6.145, 8.293, 16.299], [10.142, 4.735, 8.012], [2.964, 9.984, 8.311], [0.904, 6.779, 12.401], [4.67, 9.428, 10.149], [4.318, 3.164, 18.312], [0.076, 7.246, 5.218], [6.274, 6.29, 13.177], [6.92, 10.474, 6.23], [6.044, 8.616, 12.074], [5.449, 0.636, 6.564], [6.545, 5.991, 6.503], [4.051, 4.194, 11.715], [3.738, 6.014, 6.227], [5.057, 3.62, 7.978], [6.846, 4.279, 10.095], [7.717, 6.801, 5.748], [5.443, 2.107, 5.885], [2.614, 6.814, 5.394], [1.752, 9.341, 5.86], [2.25, 7.008, 10.086], [5.653, 4.68, 9.041], [9.348, 0.839, 7.203], [1.266, 7.563, 7.586], [7.805, 1.192, 10.234], [9.539, 5.99, 7.192], [3.376, 6.123, 7.812], [3.412, 7.995, 12.114], [9.465, 2.488, 13.979], [9.103, 8.836, 6.333], [4.525, 9.068, 11.717], [10.451, 1.496, 9.302], [10.342, 3.314, 7.232], [7.38, 0.822, 17.497], [8.147, 5.143, 10.515], [9.23, 7.217, 6.147], [3.092, 1.218, 11.726], [4.272, 5.651, 16.259], [4.424, 4.66, 10.176], [9.204, 4.751, 9.351], [0.09, 0.254, 12.325], [4.172, 0.146, 9.189], [2.36, 6.779, 11.697], [7.866, 2.84, 13.858], [10.155, 9.747, 13.512], [8.406, 7.906, 13.012], [8.77, 9.136, 14.113], [7.96, 9.428, 8.427], [1.685, 0.515, 12.081], [10.002, 1.719, 12.676], [6.523, 4.466, 5.936], [3.907, 4.44, 5.799], [3.986, 0.092, 6.044], [9.164, 0.604, 9.857], [1.427, 7.761, 5.97], [8.323, 10.082, 7.001], [5.288, 3.945, 12.708], [3.038, 5.382, 12.157], [5.176, 6.732, 6.036], [1.083, 5.178, 8.623], [6.45, 5.825, 8.154], [5.37, 0.556, 8.184], [8.434, 4.338, 18.748], [0.901, 0.279, 18.126], [7.661, 4.29, 21.96], [7.645, 10.273, 14.262], [7.713, 1.368, 19.526], [6.963, 3.191, 19.28], [7.662, 8.071, 23.338], [0.666, 6.824, 21.757], [4.162, 4.296, 21.969], [5.912, 5.406, 22.243], [4.16, 8.074, 23.344], [0.555, 6.096, 15.217], [5.912, 0.162, 22.251], [0.662, 4.295, 21.969], [9.411, 1.525, 23.731], [5.962, 6.198, 20.067], [2.411, 1.53, 23.738], [4.161, 2.826, 23.362], [5.912, 1.527, 23.729], [0.682, 6.901, 19.451], [7.812, 7.382, 19.724], [2.226, 2.856, 19.785], [2.412, 9.222, 23.775], [2.412, 3.974, 23.782], [2.493, 5.556, 20.05], [4.017, 0.664, 17.938], [9.408, 3.97, 23.78], [0.664, 9.549, 21.959], [4.154, 1.577, 21.776], [9.652, 8.1, 19.592], [2.41, 6.78, 23.722], [3.932, 5.964, 17.854], [7.66, 1.572, 21.774], [2.509, 0.339, 20.132], [2.275, 8.081, 19.842], [4.485, 8.713, 18.88], [7.896, 6.325, 17.966], [2.555, 4.259, 18.371], [5.856, 5.568, 15.85], [4.15, 6.825, 21.758], [7.513, 6.925, 16.12], [0.664, 8.072, 23.343], [5.914, 9.218, 23.77], [2.412, 0.168, 22.256], [7.662, 9.545, 21.952], [1.441, 3.03, 17.196], [9.408, 0.39, 20.152], [4.16, 9.549, 21.959], [7.349, 1.34, 15.493], [0.661, 2.825, 23.363], [4.12, 6.94, 19.675], [9.413, 6.775, 23.711], [0.612, 1.539, 19.584], [9.412, 5.406, 22.243], [2.411, 5.412, 22.247], [2.457, 9.537, 18.407], [1.121, 8.075, 17.593], [5.915, 3.972, 23.781], [3.294, 9.139, 16.542], [5.862, 0.64, 20.054], [5.91, 6.778, 23.709], [0.663, 1.577, 21.776], [7.662, 2.823, 23.359], [9.413, 1.654, 15.363], [8.922, 4.074, 16.858], [9.41, 9.215, 23.768], [9.342, 5.574, 20.095], [0.24, 4.278, 16.273], [9.413, 0.162, 22.252], [5.384, 0.406, 15.749], [7.66, 6.818, 21.755], [1.814, 7.651, 15.734], [1.994, 8.994, 14.358], [9.945, 5.793, 13.417], [0.824, 5.428, 17.937], [3.52, 4.214, 16.115], [10.378, 3.847, 14.179], [5.966, 2.898, 15.528], [3.488, 6.697, 15.344], [4.06, 1.71, 19.695], [8.284, 5.668, 14.67], [7.204, 9.001, 18.828], [9.554, 9.515, 17.741], [6.916, 9.612, 10.176], [3.579, 10.098, 14.798], [6.576, 4.456, 14.106], [9.526, 2.72, 19.199], [8.944, 8.33, 15.526], [8.856, 4.886, 11.969], [4.239, 2.245, 16.397], [7.561, 6.713, 10.81], [2.964, 1.372, 15.108], [5.734, 9.709, 17.622]]}, "structure_after_r2SCAN": {"cell_angstrom": [10.5, 10.5, 29.0], "elements": "O O Si Si Si Si O Si O O O Si O O O O O O O O Si Si Si Si O O O O O O O Si O O O O O O Si O Si O O O Si Si Si Si O O Si Si Si O O O Si O O O O O O Si Si Si O O O O O O Hf O O O Hf O Hf O O Hf Hf O Hf O O O O Hf O Hf Hf O O O O O O O O O O O O O O O O Hf O O Hf Hf O Hf O O O O Hf Hf Hf O Hf Hf Hf Hf O O O O O O Hf O O O O Hf Hf O O Hf O Zr O O O O O Zr O O Na Na Zr Zr O O O Zr O O Zr", "tags": "010000111110011101010010010000100010011011011011111011111011000100110000112111222221222122211122112221212111111212222112121212211211222112112121111111111111111111111", "positions_angstrom": [[1.488, 1.186, 7.018], [3.639, 1.298, 10.138], [5.208, 3.607, 6.362], [2.001, 6.512, 8.583], [0.108, 1.765, 7.712], [2.524, 10.424, 6.792], [9.869, 10.164, 10.886], [7.114, 7.365, 12.156], [3.184, 2.808, 12.012], [4.169, 0.066, 12.434], [6.34, 8.411, 16.172], [10.142, 4.735, 8.012], [2.964, 9.984, 8.311], [0.935, 6.882, 12.34], [4.651, 9.414, 10.124], [4.623, 3.309, 18.153], [0.076, 7.246, 5.218], [6.35, 6.318, 13.044], [6.92, 10.474, 6.23], [6.078, 8.66, 12.022], [5.449, 0.636, 6.564], [6.545, 5.991, 6.503], [4.054, 4.214, 11.711], [3.738, 6.014, 6.227], [5.057, 3.62, 7.978], [6.848, 4.3, 10.102], [7.717, 6.801, 5.748], [5.443, 2.107, 5.885], [2.614, 6.814, 5.394], [1.752, 9.341, 5.86], [2.285, 7.03, 10.065], [5.653, 4.68, 9.041], [9.348, 0.839, 7.203], [1.266, 7.563, 7.586], [7.784, 1.25, 10.122], [9.539, 5.99, 7.192], [3.376, 6.123, 7.812], [3.458, 8.003, 12.099], [9.652, 2.539, 13.878], [9.103, 8.836, 6.333], [4.549, 9.084, 11.695], [10.447, 1.503, 9.292], [10.342, 3.314, 7.232], [7.623, 0.965, 17.346], [8.154, 5.178, 10.488], [9.23, 7.217, 6.147], [3.125, 1.248, 11.668], [4.439, 5.772, 16.11], [4.426, 4.678, 10.171], [9.203, 4.736, 9.338], [0.143, 0.274, 12.184], [4.172, 0.146, 9.189], [2.396, 6.811, 11.673], [8.055, 2.908, 13.753], [10.277, 9.777, 13.394], [8.456, 7.982, 12.896], [8.884, 9.188, 13.98], [7.96, 9.428, 8.427], [1.732, 0.482, 11.876], [10.141, 1.768, 12.553], [6.523, 4.466, 5.936], [3.907, 4.44, 5.799], [3.986, 0.092, 6.044], [9.129, 0.606, 9.771], [1.427, 7.761, 5.97], [8.323, 10.082, 7.001], [5.295, 3.964, 12.701], [3.035, 5.402, 12.148], [5.176, 6.732, 6.036], [1.083, 5.178, 8.623], [6.45, 5.825, 8.154], [5.37, 0.556, 8.184], [8.727, 4.499, 18.625], [1.213, 0.421, 17.991], [8.015, 4.486, 21.803], [7.78, 10.34, 14.138], [8.05, 1.531, 19.38], [7.255, 3.329, 19.102], [8.016, 8.267, 23.182], [1.02, 7.021, 21.601], [4.515, 4.492, 21.813], [6.266, 5.603, 22.086], [4.513, 8.27, 23.188], [0.737, 6.172, 15.105], [6.266, 0.359, 22.095], [1.015, 4.491, 21.812], [9.765, 1.722, 23.575], [6.298, 6.345, 19.92], [2.764, 1.726, 23.582], [4.515, 3.022, 23.206], [6.265, 1.724, 23.573], [0.99, 7.059, 19.304], [8.134, 7.553, 19.572], [2.612, 3.029, 19.74], [2.765, 9.419, 23.619], [2.765, 4.171, 23.626], [2.827, 5.728, 19.92], [4.299, 0.804, 17.794], [9.762, 4.167, 23.624], [1.018, 9.745, 21.803], [4.508, 1.773, 21.619], [9.965, 8.258, 19.485], [2.764, 6.976, 23.566], [4.218, 6.112, 17.712], [8.014, 1.769, 21.617], [2.85, 0.509, 19.98], [2.597, 8.224, 19.696], [4.808, 8.875, 18.769], [8.169, 6.454, 17.828], [2.869, 4.402, 18.303], [6.016, 5.663, 15.696], [4.503, 7.021, 21.602], [7.674, 7.012, 16.01], [1.017, 8.269, 23.187], [6.267, 9.414, 23.614], [2.765, 0.364, 22.1], [8.015, 9.741, 21.796], [1.672, 3.076, 17.281], [9.767, 0.58, 19.982], [4.514, 9.746, 21.803], [7.524, 1.436, 15.351], [1.015, 3.022, 23.207], [4.453, 7.1, 19.526], [9.766, 6.972, 23.554], [0.962, 1.755, 19.391], [9.765, 5.602, 22.086], [2.765, 5.609, 22.091], [2.744, 9.685, 18.294], [1.334, 8.227, 17.497], [6.268, 4.168, 23.625], [3.522, 9.206, 16.442], [6.208, 0.787, 19.905], [6.263, 6.974, 23.553], [1.017, 1.774, 21.62], [8.015, 3.02, 23.203], [9.596, 1.687, 15.244], [9.278, 4.214, 16.749], [9.764, 9.412, 23.612], [9.687, 5.738, 19.933], [0.588, 4.349, 16.183], [9.767, 0.358, 22.096], [5.578, 0.528, 15.609], [8.014, 7.015, 21.599], [1.972, 7.756, 15.645], [2.132, 9.13, 14.307], [10.061, 5.817, 13.372], [1.185, 5.573, 17.77], [3.635, 4.342, 16.019], [10.578, 3.888, 14.088], [6.162, 3.022, 15.417], [3.64, 6.807, 15.199], [4.41, 1.862, 19.553], [8.406, 5.737, 14.57], [7.537, 9.154, 18.649], [9.842, 9.684, 17.617], [6.868, 9.722, 10.146], [3.744, 10.2, 14.732], [6.728, 4.514, 13.951], [9.831, 2.912, 19.099], [9.11, 8.375, 15.376], [8.852, 4.942, 11.95], [4.44, 2.369, 16.272], [7.606, 6.762, 10.71], [3.13, 1.478, 15.026], [6.023, 9.852, 17.489]]}, "run_times": ["melt and quench of 2 cells with the learned potential PET-MAD, 64 runs (165 atoms): 2,110 to 6,546 s each on 4 vCPUs (AMD EPYC, Intel Xeon).", "r²SCAN relaxation, 128 runs (165 atoms): 109 to 1,124 s each on 16 vCPUs (AMD EPYC, Intel Xeon).", "HSE06 single point, 4 runs (165 atoms): 453 to 757 s each on 16 vCPUs (AMD EPYC)."]}